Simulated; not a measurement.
{"formula": "TiNb6Rh2", "space_group": "C2/m", "property": "plasma frequency and Fermi velocity", "method": {"name": "r²SCAN", "program": "The DFT code and BoltzTraP2 26.3.1", "known_error": "In our tests on 28 metals, its plasma frequencies missed the measured ones by 13% in the median and were mostly too high, most of all in the magnets Fe and FeSn, at 1.7 and 2.6 times the measured."}, "notes": ["BoltzTraP2 interpolated the bands from 2881 irreducible k-points. The sums over the Fermi surface are at 300 K, without spin–orbit coupling. The plasma frequency is Drude's, unscreened. All electrons are taken to have one mean free path λ, which isn't calculated. Correlations that make electrons heavier are left out."], "structure": {"cell": {"a": 10.207, "b": 3.288, "c": 9.6, "beta": 109.99}, "sites": [["Ti", "2a", 0, 0, 0], ["Nb", "4i", 0.0048, 0, 0.6713], ["Nb", "4i", 0.3272, 0, 0.1107], ["Nb", "4i", 0.3312, 0, 0.4443], ["Rh", "4i", 0.3413, 0, 0.7862]], "relaxed_in": "r²SCAN", "starting_structure": "a calculated one from the Alexandria database"}, "values": {"plasma_frequency_eV": 4.11, "rms_fermi_velocity_1e5_m_per_s": 4.26, "resistivity_times_mean_free_path_1e-16_ohm_m2": 13.8, "lowest_plasma_frequency_eV": 3.78, "highest_plasma_frequency_eV": 4.38, "resistivity_times_mean_free_path_along_best_axis_1e-16_ohm_m2": 12.1, "resistivity_times_mean_free_path_along_worst_axis_1e-16_ohm_m2": 16.0}, "ground_state": {"method": "r²SCAN", "program": "dft", "energy_above_hull_meV_per_atom": 43, "magnetic_order": "none"}, "notes_on_the_results": {"notes": ["The plasma frequency is 4.38 eV along b, 4.13 at 12° from [101] and 3.78 at 15° from [10−1], with a root mean square of 4.11. On their own k-mesh, these sums have 0.60 states per eV and atom at the Fermi level.", "The resistivity times λ is 12.1 × 10⁻¹⁶ Ω m² along b, 13.7 at 4° from the normal to the bc plane and 16.0 at 4° from c, with a harmonic mean of 13.8."]}, "run_times": {"this_property": ["r²SCAN single point with band energies, 9 runs (9 atoms, 288 k-points): from 13 s (bands at 132 k-points) to 25 s (bands at 960 k-points) on 16 vCPUs (AMD EPYC), summing to 2.7 min.", "BoltzTraP2, band interpolation and Boltzmann transport, 4 runs (9 atoms): from 5 s (7 bands, 132 irreducible k-points) to 61 s (8 bands, 2,881 irreducible k-points) on 4 vCPUs (AMD EPYC), summing to 81 s.", "Together these used 49 vCPU-minutes."]}}